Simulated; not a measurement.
{"formula": "Tl3TmY2S6", "space_group": "C2/m", "property": "band gap", "method": {"name": "HSE06, without phonons or spin–orbit coupling, but for the values that name the coupling", "program": "our DFT code", "known_error": "In our tests on six semiconductors with 4f electrons in the core, HSE06's gap was narrower than the measured one, mostly an edge of absorption, by 0.35 eV on average and by up to 0.6."}, "notes": ["Real 4f levels can lie within the gap, and absorb light below it.", "Coordinates of k are in the reciprocal axes of the conventional cell.", "The remaining notes are on the crystal's structure and ground state.", "Tm is calculated as trivalent, with its 4f electrons held in the core, so their moment and levels are left out. Its PAW file is pslibrary's, regenerated with an added f projector that was set by agreement with VASP.", "Tm's empty 4f level may really lie below the conduction band, and narrow the gap.", "The ground state's values with spin–orbit coupling are our DFT code's without it, plus the changes that VASP finds in r²SCAN, since our DFT code can't add it with our PAW files that hold 4f electrons in the core."], "caution": "The crystal's structure or ground state is in some doubt; see the notes after the results.", "values": {"band_gap_eV": 1.98, "gap_type": "indirect", "valence_top_at": "zone-boundary point k = (0, 0, 0.5)", "conduction_bottom_at": "zone-boundary point k = (0, 1, 0)", "least_direct_gap_eV": 2.58, "least_direct_gap_at": "zone-boundary point k = (0, 0, 0.5)", "band_gap_with_spin_orbit_eV": 1.87, "least_direct_gap_with_spin_orbit_eV": 2.36}, "structure": {"cell": {"a": 6.879, "b": 11.915, "c": 7.804, "beta": 107.09}, "sites": [["Tl", "2a", 0, 0, 0], ["Tl", "4g", 0, 0.3327, 0], ["Tm", "2d", 0, 0.5, 0.5], ["Y", "4h", 0, 0.1667, 0.5], ["S", "4i", 0.2374, 0, 0.6996], ["S", "8j", 0.2309, 0.3354, 0.6987]], "relaxed_in": "r²SCAN+rVV10", "starting_structure": "a calculated one from the Alexandria database"}, "ground_state": {"method": "r²SCAN+rVV10", "program": "our DFT code", "energy_above_hull_meV_per_atom": 1, "band_gap_eV": 1.66, "band_gap_with_spin_orbit_eV": 1.54, "magnetic_order_without_4f_moments": "none"}, "notes_on_the_results": {"notes": ["The gap with spin–orbit coupling is HSE06's, less the 0.11 eV that the coupling takes from the gap in VASP's r²SCAN on this structure. That is only an estimate, and may be too wide, since VASP's band edges weren't searched for. The least direct gap with it is estimated in the same way. The coupling can't be added in our DFT code, since our PAW files with 4f electrons in the core are only scalar-relativistic.", "The remaining notes are on the crystal's structure and ground state.", "The ground state's band edges weren't searched for again with spin–orbit coupling, so its gap with that may be too wide."]}, "run_times": {"this_property": ["Our DFT code, HSE06 single point with band energies (12 atoms, 36 k-points, bands at 3 k-points): 2.6 min on 16 vCPUs (Intel Xeon)."]}}